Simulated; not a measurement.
{"formula": "SiB6", "space_group": "Pm-3m", "property": "relaxed structure and ground state", "method": {"name": "PBE0", "program": "dft", "in_general": "The crystal is relaxed with density functional theory in a plane-wave PAW code, using PBE0, a hybrid functional with a quarter of exact exchange, with spin. DFT starts from a learned potential's guess (PET-MAD or PET-OMat) where that lies near the starting structure, and from the starting structure too where the guess goes far. A few collinear magnetic orders are tried wherever a moment survives, and the relaxation keeps the starting symmetry unless such an order lowers it. All this is at 0 K, for perfectly ordered crystals, without zero-point energy, spin–orbit coupling, a Hubbard U or long-range dispersion forces. Here r²SCAN relaxes each crystal first and searches its magnetic orders. PBE0 then relaxes it again on a coarser k-mesh, and its energy is corrected to the usual mesh by the change that r²SCAN shows between the two. In HSE06, where we tested it, that leaves an error of about 2 meV per atom in an insulator, and up to 20 in a metal. Where both functionals give a crystal no moments and a gap of over 0.15 eV, and r²SCAN shows that the coarser mesh displaces its structure, that is corrected in the same way."}, "caution": "Some of these results are doubtful; see the notes after them.", "values": {"volume_Å3_per_atom": 9.94, "density_g_per_cm3": 2.22, "formation_energy_eV_per_atom": 0.509, "band_gap_eV": 1.11, "least_direct_gap_eV": 1.71, "magnetic_order": "none"}, "structure": {"cell": {"a": 4.113}, "sites": [["Si", "1a", 0, 0, 0], ["B", "6f", 0.2008, 0.5, 0.5]], "relaxed_in": "PBE0", "starting_structure": "a calculated one from the Materials Project", "before_relaxation": {"space_group": "Pm-3m", "cell": {"a": 4.134}, "sites": [["Si", "1a", 0, 0, 0], ["B", "6f", 0.2, 0.5, 0.5]]}}, "notes_on_the_results": {"notes": ["Relaxed SiB₆: space group Pm-3m, 7 atoms in the primitive cell, 9.94 Å³ per atom, 2.22 g/cm³", "Neighbours: Si has 24 B at 3.02 Å. B has 5 B (1 at 1.65 and 4 at 1.74 Å).", "Formation energy: 0.509 eV per atom, from Si (space group Fd-3m) and α-rhombohedral B (space group R-3m).", "Magnetism: no moments.", "r²SCAN had relaxed the crystal to 10.06 Å³ per atom.", "Band gap (PBE0): 1.11 eV, indirect, from X to M. The least direct gap is 1.71 eV, at X. On this structure r²SCAN's gap is 0.14 eV, and its least direct gap is 0.83 eV."], "on_the_method": {"caveats": ["This cubic structure comes from an early report, and calculations find it mechanically unstable. Real SiB₆ is a far larger, disordered orthorhombic crystal."]}}, "run_times": {"this_calculation": ["The learned potential PET-MAD, first guess at the structure, which DFT may not use (7 atoms): 17 s on 4 vCPUs (AMD EPYC).", "r²SCAN single point, 5 runs (7 atoms): from 4 s (256 k-points, light settings) to 5 s (108 k-points) on 4 vCPUs (Intel Xeon), summing to 24 s.", "r²SCAN relaxation, 2 runs (7 atoms): 4 s (9×9×9 k-mesh, 2 steps) and 5 s (256 k-points, 6 steps) on 4 vCPUs (Intel Xeon).", "PBE0 relaxation (7 atoms, 108 k-points, 5 steps): 29 s on 16 vCPUs (Intel Xeon).", "r²SCAN single point with band energies, 3 runs (7 atoms, 500 k-points): from 5 s (bands at 22 k-points) to 6 s (bands at 80 k-points) on 4 vCPUs (Intel Xeon), summing to 16 s.", "PBE0 single point (7 atoms, 256 k-points): 7 s on 16 vCPUs (Intel Xeon).", "Together these used 14 vCPU-minutes."]}}